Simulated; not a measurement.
{"formula": "Ba2ZrSnO6", "space_group": "Fm-3m", "property": "effective masses", "method": {"name": "r²SCAN without spin–orbit coupling or phonons, as the bare bands' conductivity masses, averaged over each edge's carriers at 300 K", "program": "The DFT code and BoltzTraP2 26.3.1", "known_error": "In our tests against HSE06 with spin–orbit coupling, r²SCAN's mean masses were 8% off for the electrons of 12 semiconductors and 13% off for the holes of nine, which were mostly too light."}, "notes": ["The distance to the next band is the least at one k-point, among the states within 0.1 eV of the edge.", "The remaining notes are on the crystal's structure and ground state.", "The gap in r²SCAN is typically 20 to 30% too narrow, by our tests."], "values": {"electron_mass_mₑ": 0.47, "electron_density_of_states_mass_mₑ": 0.96, "effective_density_of_conduction_states_at_300_K_per_cm3": 2.4e+19, "conduction_bottom_at": "X", "distance_to_the_next_conduction_band_eV": 0.48, "hole_mass_mₑ": 2.0, "hole_density_of_states_mass_mₑ": 6.7, "effective_density_of_valence_states_at_300_K_per_cm3": 4.4e+20, "valence_top_at": "Γ", "distance_to_the_next_valence_band_eV": 0.0}, "structure": {"cell": {"a": 8.332}, "sites": [["Ba", "8c", 0.25, 0.25, 0.25], ["Zr", "4a", 0, 0, 0], ["Sn", "4b", 0.5, 0.5, 0.5], ["O", "24e", 0.2514, 0, 0]], "relaxed_in": "r²SCAN", "starting_structure": "a calculated one from the Materials Project"}, "ground_state": {"method": "r²SCAN", "program": "dft", "energy_above_hull_meV_per_atom": 0, "magnetic_order": "none"}, "notes_on_the_results": {"notes": ["Three bands meet at the valence top."]}, "run_times": {"this_property": ["r²SCAN single point with band energies, 3 runs (10 atoms, 4×4×4 k-mesh): from 10 s (bands at 19 k-points) to 37 s (bands at 108 k-points) on 4 vCPUs, summing to 58 s.", "r²SCAN single point with band energies, 3 runs (10 atoms, 4×4×4 k-mesh): from 10 s (bands at 182 k-points) to 15 s (bands at 320 k-points) on 16 vCPUs, summing to 38 s.", "BoltzTraP2, band interpolation and Boltzmann transport (10 atoms, 10 bands, 305 irreducible k-points): 15 s on 4 vCPUs (Intel Xeon).", "Together these used 15 vCPU-minutes."]}}